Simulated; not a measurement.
{"formula": "Sb2S3", "space_group": "Pnma", "property": "the phonon spectrum, its stability, and the vibrational entropy and zero-point energy", "method": {"name": "harmonic phonons, starting from the crystal as relaxed in r²SCAN+rVV10", "program": "dft", "settings": {"functional": "r2SCAN"}, "run_in": "r²SCAN+rVV10", "as_run": ["Harmonic phonons with r²SCAN+rVV10, by frozen waves at 8 distinct wavevectors, interpolated by phonopy from a superlattice that is at least 7 Å across. The LO–TO splitting is from Born charges and ε∞ found by perturbation theory with r²SCAN."], "by_quantity": ["standard entropy: r²SCAN+rVV10, harmonic, at 298 K", "heat capacity: r²SCAN+rVV10, harmonic, at constant volume, at 298 K", "highest phonon at Γ without LO–TO splitting: r²SCAN+rVV10, harmonic"], "in_general": "Force constants come from frozen waves, after relaxing the crystal again if the functional is another, and the LO–TO splitting from Born charges. Anharmonicity is left out, so a structure that heat keeps stable can have imaginary modes. Soft modes depend strongly on the cell, and therefore on the functional. Nine in ten simple crystals' entropies lie within 6% of measured ones (76 tests; CRC Handbook; Robie and Hemingway, 1995). The DFT code gives the forces and Born charges. Our own scripts find the force constants and frequencies at the calculated wavevectors. phonopy interpolates between them, and the scripts sum over its modes."}, "notes": ["Harmonic phonons with r²SCAN+rVV10, by frozen waves at 8 distinct wavevectors, interpolated by phonopy from a superlattice that is at least 7 Å across. The LO–TO splitting is from Born charges and ε∞ found by perturbation theory with r²SCAN.", "Dispersion: every mode's frequency in cm⁻¹ along three lines from Γ, in the reciprocal axes of the conventional cell, up to the wave that doubles the primitive cell. A point with * is interpolated. At ζ = 0 the modes have the field of a long wave along that line. On a superlattice under 10 Å across, a low mode with * can be off by half or more, as one was in HfVGe."], "caution": "Some of these results are doubtful; see the notes after them.", "values": {"has_no_imaginary_phonon_by_r²SCAN+rVV10": true, "lowest_optical_phonon_at_Γ_(negative_if_imaginary)_by_r²SCAN+rVV10_in_cm⁻¹": 24, "highest_phonon_at_Γ_without_the_LO_shift_by_r²SCAN+rVV10_in_cm⁻¹": 344, "lowest_phonon_among_the_waves_that_double_the_cell_(negative_if_imaginary)_by_r²SCAN+rVV10_in_cm⁻¹": 18, "most_imaginary_phonon_(negative_or_0_if_there_is_none)_by_r²SCAN+rVV10_in_cm⁻¹": 0, "top_of_the_phonon_spectrum_by_r²SCAN+rVV10_in_cm⁻¹": 345, "mean_phonon_frequency_by_r²SCAN+rVV10_in_cm⁻¹": 171, "ratio_of_the_lowest_phonon_gap's_upper_edge_to_its_lower_(1_if_there_is_no_gap)_by_r²SCAN+rVV10": 1, "zero-point_energy_by_r²SCAN+rVV10_in_meV_per_atom": 31.8, "vibrational_entropy_at_298_K_by_r²SCAN+rVV10_in_J/(K·mol_of_atoms)": 35.6, "harmonic_heat_capacity_at_298_K_by_r²SCAN+rVV10_in_J/(K·mol_of_atoms)": 23.3}, "structure": {"cell": {"a": 11.479, "b": 3.842, "c": 11.214}, "sites": [["Sb", "4c", 0.0289, 0.25, 0.1732], ["Sb", "4c", 0.3526, 0.25, 0.965], ["S", "4c", 0.0496, 0.25, 0.6223], ["S", "4c", 0.2046, 0.25, 0.3091], ["S", "4c", 0.376, 0.25, 0.5608]], "relaxed_in": "r²SCAN+rVV10", "starting_structure": "a measured one from the Crystallography Open Database"}, "notes_on_the_results": {"notes": ["Stability: no mode is imaginary at the wavevectors that were calculated. Between them the interpolation dips to 18i cm⁻¹ in a few modes, which is probably its own error. Calculated directly at q = (0, 1/8, 0), where it gave 15i, the lowest mode is 19 cm⁻¹. Here q is in the reciprocal axes of the conventional cell.", "At Γ the optical modes are at 24, 32, 38, 40, 44, 47, 48, 50, 52, 61, 62, 64, 68, 73, 76, 84, 90, 105, 111, 116, 121, 121, 125, 127, 130, 158, 160, 189, 190, 193, 193, 202, 205, 208, 208 (×2), 210, 225, 228, 237, 238, 247, 250, 257, 258, 267, 272, 285, 298, 302, 306, 312, 315, 315, 316, 332 and 344 cm⁻¹. That is without the field of a longitudinal wave, with which the highest is 345 cm⁻¹. No mode elsewhere is higher.", "On the zone's boundary, where a wave doubles the cell, the lowest mode at each point is 18 cm⁻¹ at q = (1/2, 0, 0), 27 cm⁻¹ at q = (0, 0, 1/2), 27 cm⁻¹ at q = (1/2, 0, 1/2), 35 cm⁻¹ at q = (0, 1/2, 0), 35 cm⁻¹ at q = (1/2, 1/2, 0), 38 cm⁻¹ at q = (0, 1/2, 1/2) and 38 cm⁻¹ at q = (1/2, 1/2, 1/2). The softest has 78% of its kinetic energy on Sb and 22% on S, and moves the atoms mostly along b. Sb moves furthest.", "The spectrum has no gap wider than 6 cm⁻¹.", "The mean frequency is 171 cm⁻¹. By element it is 103 for Sb and 216 for S. At 298 K the root-mean-square displacement along one axis, averaged over all directions, is 0.159 Å for Sb and 0.132 Å for S. No displacement here counts as a value, and each may be far off, since they rest on the longest waves, which the interpolation makes too soft.", "The zero-point energy is 31.8 meV per atom, and the vibrational free energy, with it, is −27 meV per atom at 298 K, −168 at 600 K and −413 at 1000 K. At 298 K the entropy is 35.6 and the heat capacity at constant volume 23.3 J/(K·mol of atoms), which is 93% of 3R. These leave out anharmonicity and thermal expansion.", "Along (ζ, 0, 0), ζ = 0: 0 (×3), 24, 33, 38, 40, 44, 47, 48, 50, 52, 61, 62, 64, 68, 73, 79, 84, 90, 105, 111, 116, 121, 121, 125, 127, 130, 158, 160, 189, 190, 193, 193, 202, 205, 208 (×2), 210, 215, 225, 228, 237, 238, 250, 256, 257, 258, 267, 274, 285, 298, 302, 306, 312, 315, 315, 316, 344, 345; ζ = 1/4*: 10, 12, 19, 23, 30, 38, 39, 43, 47, 48, 49, 51, 61, 62, 63, 67, 74, 82, 82, 89, 106, 112, 114, 119, 122, 126, 126, 130, 158, 160, 189, 191, 192, 192, 202, 204, 209, 209, 209, 214, 226, 228, 237, 238, 250, 254, 258, 258, 267, 272, 287, 298, 301, 302, 314, 314, 316, 317, 344, 345; ζ = 1/2: 18 (×2), 23 (×2), 35 (×2), 39 (×2), 48 (×2), 50 (×2), 62 (×2), 64 (×2), 78 (×2), 86 (×2), 110 (×2), 116 (×2), 124 (×2), 128 (×2), 159 (×2), 191 (×2), 192 (×2), 203 (×2), 209 (×2), 212 (×2), 227 (×2), 237 (×2), 252 (×2), 259 (×2), 269 (×2), 293 (×2), 301 (×2), 314 (×2), 317 (×2), 344 (×2).", "Along (0, ζ, 0), ζ = 0: 0 (×3), 24, 32, 38, 40, 44, 47, 50, 52, 60, 61, 62, 64, 68, 73, 76, 84, 90, 105, 116, 121, 121, 125, 127, 130, 158, 160, 189, 190, 193, 193, 202, 204, 205, 208 (×3), 210, 225, 237, 238, 247, 250, 257, 258, 267, 272, 285, 287, 298, 302, 306, 312, 315, 315, 316, 332, 344; ζ = 1/4*: 30, 37, 37, 38, 40, 48, 56, 64, 68, 69, 77, 81, 82, 85, 93, 94, 95, 98, 105, 106, 115, 116, 120, 122, 123, 125, 146, 151, 168, 171, 176, 183, 203, 208, 211, 213, 215, 223, 224, 226, 230, 231, 235, 240, 246, 247, 251, 259, 263, 265, 272, 275, 295, 300, 300, 308, 312, 316, 319, 320; ζ = 1/2: 35 (×2), 35 (×2), 59 (×2), 65 (×2), 77 (×2), 78 (×2), 84 (×2), 85 (×2), 103 (×2), 105 (×2), 122 (×2), 125 (×2), 138 (×2), 140 (×2), 155 (×2), 170 (×2), 204 (×2), 206 (×2), 219 (×2), 220 (×2), 230 (×2), 230 (×2), 246 (×2), 253 (×2), 259 (×2), 262 (×2), 295 (×2), 300 (×2), 314 (×2), 316 (×2).", "Along (0, 0, ζ), ζ = 0: 0 (×3), 24, 32, 38, 40, 47, 48, 49, 50, 52, 61, 62, 65, 68, 73, 76, 90, 105, 111, 113, 116, 121, 121, 127, 130, 158, 158, 160, 189, 190, 193, 193, 202, 205, 208 (×2), 210, 225, 228, 231, 237, 238, 247, 257, 257, 258, 272, 285, 298, 301, 302, 311, 312, 315, 315, 316, 332, 345; ζ = 1/4*: 14, 18, 23, 26, 33, 38, 39, 40, 49, 49, 50, 51, 60, 62, 65, 68, 73, 74, 99, 103, 110, 112, 116, 119, 123, 129, 137, 154, 161, 163, 189, 190, 191, 192, 201, 203, 209, 210, 213, 227, 228, 229, 236, 237, 247, 254, 257, 258, 274, 284, 296, 299, 304, 311, 311, 314, 316, 319, 332, 342; ζ = 1/2: 27 (×2), 27 (×2), 37 (×2), 38 (×2), 48 (×2), 50 (×2), 60 (×2), 64 (×2), 73 (×2), 98 (×2), 115 (×2), 117 (×2), 128 (×2), 147 (×2), 164 (×2), 190 (×2), 190 (×2), 201 (×2), 210 (×2), 223 (×2), 229 (×2), 236 (×2), 250 (×2), 258 (×2), 280 (×2), 296 (×2), 308 (×2), 313 (×2), 318 (×2), 336 (×2)."], "on_the_method": {"caveats": ["Stability: no mode is imaginary at the wavevectors that were calculated. Between them the interpolation dips to 18i cm⁻¹ in a few modes, which is probably its own error."]}}, "run_times": {"this_calculation": ["r²SCAN+rVV10 single point (20 atoms, 48 k-points): 62 s on 4 vCPUs (AMD EPYC).", "r²SCAN+rVV10 single point, 91 runs: from 15 s (20 atoms, 72 k-points) to 38 min (160 atoms, 9 k-points) on 16 vCPUs, summing to 8.1 h.", "r²SCAN DFPT permittivity and Born charges with their ground state (20 atoms, 32 k-points, 160-point k-mesh for the field's response in a reduced basis): 21 min on 16 vCPUs (Intel Xeon).", "phonopy, phonon spectrum and thermal properties from given force constants (20 atoms): 4 s on 4 vCPUs (AMD EPYC).", "phonopy, phonon dispersion from given force constants (20 atoms): 2 s on 4 vCPUs (AMD EPYC).", "Together these used 136 vCPU-hours."]}}